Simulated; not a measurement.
{"formula": "ZnAlAsS", "space_group": "R3m", "property": "core-level binding energy in X-ray photoemission", "of": {"line": "S 2p3/2"}, "method": {"name": "HSE06 without the valence electrons' spin–orbit coupling, with a core electron taken out of one atom in a supercell of 64 atoms, and the valence electrons relaxed (ΔSCF)", "program": "dft", "known_error": "In our tests without moments, this calculation in HSE06 missed 25 measured lines of B to Ti by 0.45 eV on average, mostly on the low side."}, "notes": ["The hole leaves the supercell charged. The DFT code adds 0.27 eV for its periodic images, with the electrons' permittivity of 6.7 to 6.8 that it gives in r²SCAN.", "Counted from the valence band's top, an energy tells as much of that top as of the atom's charge, and a spectrum that is counted from the Fermi level would lie higher.", "The energies are the calculation's own, with no measured line to set their scale. In the supercell, the DFT code's search for a lower state of the electrons was off. Satellites, vibrations and surfaces are left out.", "The remaining notes are on the crystal's structure and ground state.", "The gap in r²SCAN is typically 20 to 30% too narrow, by our tests."], "values": {"binding_energy_from_the_valence_band_top_eV": 161.27, "counted_from": "the valence band's top"}, "structure": {"cell": {"a": 3.932, "c": 19.068}, "sites": [["Zn", "3a", 0, 0, 0], ["Al", "3a", 0, 0, 0.4972], ["As", "3a", 0, 0, 0.8733], ["S", "3a", 0, 0, 0.3762]], "relaxed_in": "r²SCAN", "starting_structure": "a calculated one from the Alexandria database"}, "ground_state": {"method": "r²SCAN", "program": "dft", "energy_above_hull_meV_per_atom": 3, "magnetic_order": "none"}, "notes_on_the_results": {"notes": ["The same calculation in plain r²SCAN gives 163.59 eV. Part of that difference is the core's own, and alike in all of the element's crystals."]}, "run_times": {"this_property": ["HSE06 single point (4 atoms, 128 k-points): 7 s on 16 vCPUs (AMD EPYC).", "r²SCAN DFPT permittivity and Born charges with their ground state (4 atoms, 242 k-points, 1,024-point k-mesh for the density and further k-points of its own for the field's response): 52 s on 4 vCPUs (AMD EPYC).", "pydefect, image-charge correction: 2 s on 4 vCPUs (Intel Xeon).", "HSE06 ΔSCF core-level binding energy from a ground state and a spin-polarised core-hole run (64 atoms, 2×2×2 k-mesh): 34 min on 32 vCPUs (Intel Xeon).", "r²SCAN single point (4 atoms, 128 k-points): 4 s on 4 vCPUs (AMD EPYC).", "r²SCAN ΔSCF core-level binding energy from a ground state and a spin-polarised core-hole run (64 atoms, 2×2×2 k-mesh): 1.7 min on 16 vCPUs (AMD EPYC).", "Together these used 19 vCPU-hours."]}}